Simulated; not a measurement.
{"formula": "CrNi2Pt", "space_group": "I-4m2", "property": "altermagnetism and spin splitting", "method": {"name": "r²SCAN", "program": "dft", "known_error": "Its classing of a given order agreed with a second analysis for all 137 antiferromagnets in our tests, so it is as sure as the calculated order and structure."}, "notes": ["The values leave out spin–orbit coupling.", "The remaining notes are on the crystal's structure and ground state.", "r²SCAN puts the magnetic metals Cr, Fe and Co too low in energy beside many of their compounds, so one that has been made can seem unstable, most of all where that element is among its competing phases.", "r²SCAN can give a metal moments that are too large, or that the real one lacks, and can choose the wrong order."], "structure": {"cell": {"a": 3.637, "c": 7.442}, "sites": [["Cr", "2a", 0, 0, 0], ["Ni", "2b", 0, 0, 0.5], ["Ni", "2c", 0, 0.5, 0.25], ["Pt", "2d", 0, 0.5, 0.75]], "relaxed_in": "r²SCAN", "starting_structure": "a calculated one from the Alexandria database"}, "values": {"is_altermagnet": false, "largest_spin_moment_within_a_sphere_μB": 2.66}, "ground_state": {"method": "r²SCAN", "program": "dft", "energy_above_hull_meV_per_atom": 76, "magnetic_order": "antiferromagnetic"}, "notes_on_the_results": {"notes": ["In the calculated order, spins are parallel out to 3.64 Å, and opposed in all of the Cr–Cr pairs at 4.52 Å and in none at 5.14 Å. The real crystal's pattern can be another.", "It isn't an altermagnet, since a translation takes one spin's atoms to the other's, which makes the two spins' bands the same at every k-point. None of the orders that were searched is one."]}}